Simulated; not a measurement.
{"property": "core-level binding energies and their shifts (XPS)", "surface": "amorphous Si₃N₄ with 4.3 NH₂ and 4.3 NH per nm²", "species": "HfI4 (hafnium tetraiodide), adsorbed whole. Its Hf is bonded to 1 N of the surface. It accepts 4 hydrogen bonds. Within the slab 1 N–H bond opened and 1 N–H bond formed.", "structure_from": "r²SCAN+rVV10 in our DFT code relaxed it, after a search with a learned potential. It's the lowest structure found in which the adsorbate stays whole, and its reactions, which may lead lower, weren't searched for. In that functional it lies at -2.30 eV from the clean slab and the free adsorbate.", "series": ["Core levels after adsorption of compounds of Hf on amorphous Si₃N₄ with 4.3 NH₂ and 4.3 NH per nm², changing the ligands"], "slab": "The slab was cut from a glass that learned NEP potentials quenched from the melt, and that r²SCAN+rVV10 relaxed to zero stress. Its lower part is held, and the cut bonds there are capped with H. The learned PET-MAD-S 1.6 annealed both the glass and the slab's top, and r²SCAN+rVV10 then chose among several forms. Here its cell has 31 Si, 46 N, 28 H, Hf and 4 I in all, on 1.16 nm², which makes 0.86 of the added species per nm². This is one patch of 1.2 nm² of one glass, whose sites differ from each other and from other patches'. Its top has tetrahedra that share an edge, which may be unusually reactive. The clean face is metastable, as a rearranged form of a slab of 105 atoms lies about 2.9 eV lower in r²SCAN+rVV10.", "definition": "A binding energy is the energy that takes one electron out of that atom's core shell, with the other electrons relaxed and the nuclei held, as in the main line of an X-ray photoelectron spectrum (XPS). It counts from the clean face's vacuum level, with the substrate's own lines held where they are on the clean face, as spectra are aligned in practice. A measured spectrum counts from the sample's Fermi level, and so lies several eV lower, so it's the distances between the lines here, the substrate's included, that compare with one. A shift is this line less the other, so that a positive one is a higher binding energy. Its initial-state part is the change in the depth of the shell's Kohn–Sham level without a hole, and its final-state part is the rest, which is negative where the hole is better screened. Satellites, multiplets and vibrations are left out.", "method": "Plane-wave PAW DFT in VASP 6.6.1, in r²SCAN, HSE06 and PBEsol, all on that one structure, with a cutoff of 450 eV, real-space projectors, Gaussian smearing of 0.05 eV, the Γ point, and the Coulomb kernel cut off across the vacuum. The PAW files are Si_GW, N_GW, H, Hf_sv_GW and I. Each energy is the difference of two self-consistent total energies, with and without the hole (ΔSCF). The hole is spherical and has no spin, and the rest of the core is frozen. The runs have no spin. The electron leaves the slab. Our own classical correction turns the thin slab, with a hole in every cell, into a thick solid with one hole. It treats the hole as a charge in a layered dielectric (after Komsa and Pasquarello, Phys. Rev. Lett. 110, 095505, 2013), whose permittivity is the slab's own answer to a field in r²SCAN. With a hole the bands' fillings are held, with few or no empty bands, so VASP's warnings of too few bands and of their order are expected. The energy is minimised until a step gains under 3 meV, or for at most 16 steps (twice, if those still gain over 30), in PBEsol from the ground state's orbitals, and then in each other functional from the last one's. That aims at the state which grows out of the ground state, though where the hole pulls an empty level down, electrons can drift into it. Charges are Bader's, from critic2, and count the hole's own. They're only a rough guide to a shift, since a hole makes its atom's basin swell, and the border between two atoms of one element moves easily. So a species' gain of Bader electrons overstates what the hole draws from the slab, most of all where its atom is bonded to the surface. A bond here is a distance within about 0.4 Å of the sum of two covalent radii.", "scale": "The calculation gives only differences, so each functional is made to match one measured line of each element, which no shift depends on: Hf 4f7/2 at 14.2 eV from the Fermi level in hafnium (as given by the X-Ray Data Booklet), with HSE06 made to match r²SCAN on HfCl4 gas instead; I 3d5/2 at 627.56 eV in HI gas (as given by Beach, 1985); N 1s at 405.52 eV in NH3 gas (as given by Jana and Herbert, 2023); Si 2p3/2 at 107.1 eV in SiH4 gas (our estimate from the 107.3 eV that Ozaki et al., 2016 give for Si 2p, which we take for the doublet's centre). ", "known_errors": "Our lab check was on OH, water and small molecules on oxides, half of them on TiO₂. r²SCAN missed 14 measured shifts between two lines of one element in one sample by 0.30 eV on average, or 11% of their mean size (HSE06 by 0.31 eV and PBEsol by 0.29 eV), and by 1.1 at most, and had the right sign in 14 of the 14 of 0.2 eV or more. It missed 4 distances between lines of unlike elements by 0.34 eV on average, or 0.16% (HSE06 by 0.26 eV and PBEsol by 0.53 eV), and by 0.5 at most. That met our own marks. It had no case like this one, with such a species on this sort of substrate, so these values' errors may be larger. A transition metal's own line in a compound is less sure: r²SCAN missed 6 measured shifts of Ti, Cr, Fe and Co between gases by 0.45 eV on average, or 18% (HSE06 by 0.30 eV). The scale of Hf is set in a metallic crystal, and carries over to other materials less well. On such scales r²SCAN's binding energies of gases were off from measurements by -0.1 to +0.1 eV for Sn, -1.2 to -0.3 eV for Ti, -1.1 to -0.3 eV for Cr, +0.3 to +0.4 eV for Fe and +0.2 to +0.9 eV for Co (at most 0.3%), and no other element was tested. A distance between such a line and another element's has that error too, and shifts between like compounds should be surer. On the molecules by which we chose the PAW files, r²SCAN's shifts differed on average from those of all-electron PySCF, whose whole core relaxes, by 0.04 eV for Hf (2%; 3 molecules; 0.25 eV in the final-state part alone), 0.05 eV for I (1%; 3 molecules; 0.32 eV in the final-state part alone), 0.04 eV for N (1%; 8 molecules; 0.02 eV in the final-state part alone) and 0.18 eV for Si (7%; 6 molecules; 0.11 eV in the final-state part alone). In tests on a few insulators and semiconductors, a line moved by 0.03 eV on average and 0.16 at most with the holes twice as far apart, at the same coverage (21 holes, in PBEsol); by 0.03 eV on average and 0.10 at most with a thicker slab (9 holes, in PBEsol); by 0.01 eV on average and 0.08 at most with a finer k-mesh (15 holes, in PBEsol); by 0.03 eV on average and 0.13 at most with a cutoff of 600 eV and exact projectors (9 holes, in r²SCAN). Between our thin slabs of one compound, the distance of the substrate's own lines from each other varies by up to about 0.4 eV (0.7 in SrTiO₃). No shift of a surface species from a free molecule was checked against measurements, and such a one also has the error of the face's vacuum level. The lines are for this coverage, and include the field of the species in the other cells. In three PBEsol tests outside metals, a quarter of the coverage moved a line by 0.14 to 0.37 eV, or 14 to 27% of the species' change to the vacuum level. A line also depends on its structure: bonds 0.02 Å shorter moved one molecule's Hf 4f by 0.22 eV.", "substrate": {"about": "Its own lines are of a hole on one atom near the clean slab's middle, which is only 5 Å under its outermost atoms, moved by their initial-state shifts to the mean of that element's atoms there.", "binding_energy_eV": {"Si 2p3/2": {"r²SCAN": 105.23, "HSE06": 105.27, "PBEsol": 105.11}, "N 1s": {"r²SCAN": 401.02, "HSE06": 401.07, "PBEsol": 401.17}}, "standard_deviation_of_those_atoms'_levels_in_r²SCAN_eV": {"Si": 0.29, "N": 0.36}, "electronic_permittivity_in_the_slab's_middle_in_r²SCAN": 4.1, "change_of_the_vacuum_level_from_the_clean_face's_in_r²SCAN_eV": 2.03}, "lines": [{"line": "Hf 4f7/2", "atom": "Hf1", "which_is": "Hf in HfI4, bonded to 4 I, and to N of the surface", "atoms_like_it_with_itself": 1, "bond_lengths_ang": {"I": [2.77, 2.78, 2.86, 2.9], "surface N": [1.97]}, "height_over_the_clean_face's_outermost_heavy_atom_ang": 1.0, "binding_energy_eV": {"r²SCAN": 20.23, "HSE06": 20.26, "PBEsol": 19.9}, "shifts": [{"from": "free HfI4's Hf bonded to 4 I", "eV": {"r²SCAN": -3.06, "HSE06": -3.08, "PBEsol": -3.06}, "initial-state_part_in_r²SCAN_eV": -2.19, "final-state_part_in_r²SCAN_eV": -0.87}], "in_r²SCAN": {"bader_charge_without_and_with_the_hole_e": [2.12, 1.93], "species'_gain_of_bader_electrons_with_the_hole": 0.35, "correction_for_the_hole's_images_already_included_eV": 2.72}}, {"line": "I 3d5/2", "atom": "I2", "which_is": "I in HfI4, bonded to Hf", "atoms_like_it_with_itself": 3, "bond_lengths_ang": {"Hf": [2.9]}, "hydrogen_bonds": ["accepted from N, 2.56 Å from the H"], "height_over_the_clean_face's_outermost_heavy_atom_ang": 1.0, "binding_energy_eV": {"r²SCAN": 622.87, "HSE06": 622.9, "PBEsol": 622.94}, "shifts": [{"from": "free HfI4's I bonded to Hf", "eV": {"r²SCAN": -3.42, "HSE06": -3.45, "PBEsol": -3.38}, "initial-state_part_in_r²SCAN_eV": -2.46, "final-state_part_in_r²SCAN_eV": -0.96}], "in_r²SCAN": {"bader_charge_without_and_with_the_hole_e": [-0.62, 0.06], "species'_gain_of_bader_electrons_with_the_hole": 0.15, "range_of_the_like_atoms'_initial-state_shifts_from_this_one_eV": [-0.1, 0.03], "correction_for_the_hole's_images_already_included_eV": 2.72}}, {"line": "I 3d5/2", "atom": "I3", "which_is": "I in HfI4, bonded to Hf", "atoms_like_it_with_itself": 1, "bond_lengths_ang": {"Hf": [2.78]}, "hydrogen_bonds": ["accepted from N, 2.77 Å from the H"], "height_over_the_clean_face's_outermost_heavy_atom_ang": 1.7, "binding_energy_eV": {"r²SCAN": 623.37, "HSE06": 623.4, "PBEsol": 623.41}, "shifts": [{"from": "free HfI4's I bonded to Hf", "eV": {"r²SCAN": -2.93, "HSE06": -2.94, "PBEsol": -2.91}, "initial-state_part_in_r²SCAN_eV": -2.03, "final-state_part_in_r²SCAN_eV": -0.9}], "in_r²SCAN": {"bader_charge_without_and_with_the_hole_e": [-0.58, 0.09], "species'_gain_of_bader_electrons_with_the_hole": 0.17, "correction_for_the_hole's_images_already_included_eV": 2.78}}, {"line": "N 1s", "atom": "N4", "which_is": "surface N bonded to 2 Si, and to Hf of the species", "atoms_like_it_with_itself": 1, "bond_lengths_ang": {"Si": [1.76, 1.77], "species Hf": [1.97]}, "height_over_the_clean_face's_outermost_heavy_atom_ang": -0.9, "binding_energy_eV": {"r²SCAN": 400.42, "HSE06": 400.49, "PBEsol": 400.6}, "shifts": [{"from": "the substrate's own line", "eV": {"r²SCAN": -0.6, "HSE06": -0.58, "PBEsol": -0.56}, "initial-state_part_in_r²SCAN_eV": -0.09, "final-state_part_in_r²SCAN_eV": -0.51}], "in_r²SCAN": {"bader_charge_without_and_with_the_hole_e": [-2.05, -1.6], "correction_for_the_hole's_images_already_included_eV": 2.58}}, {"line": "N 1s", "atom": "N5", "which_is": "surface N bonded to 3 H and Si", "atoms_like_it_with_itself": 1, "bond_lengths_ang": {"H": [1.03, 1.04, 1.04], "Si": [1.85]}, "hydrogen_bonds": ["donated to I, 2.77 Å from the H", "donated to N, 2.14 Å from the H", "donated to I, 2.56 Å from the H"], "height_over_the_clean_face's_outermost_heavy_atom_ang": -0.8, "binding_energy_eV": {"r²SCAN": 404.47, "HSE06": 404.53, "PBEsol": 404.3}, "shifts": [{"from": "the substrate's own line", "eV": {"r²SCAN": 3.45, "HSE06": 3.46, "PBEsol": 3.14}, "initial-state_part_in_r²SCAN_eV": 2.75, "final-state_part_in_r²SCAN_eV": 0.7}], "in_r²SCAN": {"bader_charge_without_and_with_the_hole_e": [-1.5, -1.51], "correction_for_the_hole's_images_already_included_eV": 2.57}}], "agreement_of_the_functionals": {"shifts_whose_sign_they_agree_on": 5, "shifts_whose_sign_they_disagree_on": 0, "their_mean_span": "0.10 eV, or 4% of the shifts' mean size"}, "clean_face's_top_atoms'_binding_energies_in_r²SCAN_eV": ["N bonded to 2 H and Si, 1.0 Å deep: 402.50", "N bonded to H and 2 Si, 2.2 Å deep: 401.38", "N bonded to 3 Si, 3.2 Å deep: 400.43", "N bonded to 3 Si, 3.0 Å deep: 401.13"], "structure": {"about": "In Å, with z along the outward normal. The atoms with lines are numbered, and the rest of the species and the slab's nearest atoms follow.", "cell_ang": [[10.728, 0.0, 0.0], [0.593, 10.854, 0.0], [0.0, 0.0, 22.0]], "atoms": ["Hf1 0.00 0.00 0.00", "I2 2.48 -1.50 -0.06", "I3 -1.50 -2.26 0.63", "N4 0.02 0.16 -1.96", "N5 0.54 -3.74 -1.88", "I -2.33 1.63 0.30", "I 1.38 1.80 1.60", "H -0.18 -3.04 -1.68", "H 0.36 -4.55 -1.27", "H 1.41 -3.29 -1.56", "Si 1.28 0.77 -3.04", "Si -0.96 -0.01 -3.43", "Si 0.56 -4.39 -3.62", "N 0.09 1.08 -4.26", "N 1.35 -5.89 -3.34", "H -3.56 2.18 -2.09", "N -0.49 -1.54 -4.08", "H -1.85 -5.08 -1.40", "N -1.11 -4.47 -4.03", "N 1.43 -3.24 -4.58", "N 2.15 -0.59 -3.75", "H 0.68 -6.88 -0.38", "N 2.05 2.25 -2.56", "H -4.03 -0.49 -1.04", "N -2.63 0.27 -3.50", "N -0.04 -6.64 -1.06", "H -0.89 -7.04 -0.68", "H -5.17 -1.62 -1.47", "Si 1.08 -1.51 -4.77", "Si -1.60 -2.82 -4.41", "H -3.02 -6.21 -1.41"]}, "run_times": ["the ground state of a slab in VASP, in PBEsol and then r²SCAN and then HSE06, with its answer to a field (110 atoms): 439 s on 16 vCPUs (AMD EPYC).", "a core hole of a slab in VASP, in PBEsol and then r²SCAN and then HSE06, 5 runs (110 atoms): 393 to 420 s each on 16 vCPUs (AMD EPYC, Intel Xeon)."]}